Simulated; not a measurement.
{"formula": "Mg6RhAg2", "space_group": "P-3m1", "property": "Bader charges", "method": {"name": "r²SCAN, with Bader's analysis of the density", "program": "our DFT code", "known_error": "In our tests on over 100 crystals, our DFT code's and VASP's mean charges of an element differed by 0.01 e in the median, and by about 0.3 e at most, in perchlorates, where our DFT code's match a calculation with all the electrons."}, "notes": ["Sites are numbered by element in the order of the structure's list, and are given only where an element's atoms differ by 0.05 e or more.", "A Bader charge is not an oxidation state: in a salt it's usually smaller, and in an alloy it also counts how the atoms share the space.", "Our own script averages the atoms' charges, and gives any maximum of the density on a bond between two like atoms of a non-metal or metalloid to those atoms.", "Electrons between the atoms, as in an electride, count as an atom's unless the density has a maximum there."], "values": {"mean_charges_e": {"Mg": 1.35, "Rh": -2.38, "Ag": -2.87}, "charges_of_unlike_sites_e": {"Mg1": 1.43, "Mg2": 1.55, "Mg3": 1.08}, "mean_basin_volumes_Å3": {"Mg": 8.1, "Rh": 33.1, "Ag": 41.6}}, "structure": {"cell": {"a": 4.678, "c": 8.696}, "sites": [["Mg", "2c", 0, 0, 0.3009], ["Mg", "2d", "1/3", "2/3", 0.0874], ["Mg", "2d", "1/3", "2/3", 0.4431], ["Rh", "1a", 0, 0, 0], ["Ag", "2d", "1/3", "2/3", 0.7693]], "relaxed_in": "r²SCAN", "starting_structure": "a calculated one from the Alexandria database"}, "ground_state": {"method": "r²SCAN", "program": "our DFT code", "energy_above_hull_meV_per_atom": 65, "magnetic_order": "none"}, "run_times": {"this_property": ["Our DFT code, r²SCAN single point with Bader charges (9 atoms, 648 k-points): 16 s on 4 vCPUs (AMD EPYC)."]}}